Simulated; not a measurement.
{"formula": "Pa2Br8F", "space_group": "Immm", "property": "electric field gradients and quadrupole couplings", "method": {"name": "r²SCAN+rVV10", "program": "dft", "known_error": "In our tests on 74 crystals, none a known magnet or with a U, 83 quadrupole couplings lay typically 10% from the measured ones, but small ones can be far off, and in four salts with nearly degenerate d orbitals Fe's Mössbauer splittings were mostly 1.6 to 3 times too large."}, "notes": ["The gradients are for atoms at rest. Vzz is the tensor's principal value of largest size. A coupling is the size of eQVzz/h, for the isotope's tabulated quadrupole moment Q (Stone, IAEA, INDC(NDS)-0833, 2021). A site's number counts its element's sites in the structure's order.", "Spin–orbit coupling is left out, which can move the gradients at and beside Pa. In our tests it moved some heavy elements' by next to nothing, and Bi's in Bi₂Se₃ by over half.", "The gradients are those of the magnetic state, whose order, uneven filling of the orbitals or slight distortion can give a site a gradient or an asymmetry that the structure's symmetry forbids. Where it makes a site's atoms differ, the largest is given. An NQR line leaves out the hyperfine field of that order, which would split it.", "The remaining notes are on the crystal's structure and ground state.", "Few compounds of Pa have been made, so a missing competing phase is likelier than usual.", "A partly filled 5f shell has several states in r²SCAN, and a calculation can end in one that is up to 0.1 eV per atom above the lowest, with another gap and another ranking of the magnetic orders.", "r²SCAN+rVV10 can give a metal moments that are too large, or that the real one lacks, and can choose the wrong order."], "caution": "Some of these results are doubtful; see the notes after them.", "structure": {"cell": {"a": 5.693, "b": 10.598, "c": 13.758}, "sites": [["Pa", "4i", 0, 0, 0.1645], ["Br", "4i", 0, 0, 0.3574], ["Br", "4j", 0.5, 0, 0.1408], ["Br", "8l", 0, 0.2502, 0.1455], ["F", "2a", 0, 0, 0]], "relaxed_in": "r²SCAN+rVV10", "starting_structure": "a calculated one from the Alexandria database"}, "values": {"sites": {"Pa": {"Vzz_1e21_V_per_m2": null}, "Br1": {"Vzz_1e21_V_per_m2": -5.73, "asymmetry": 0.76, "Vzz_axis": "along b", "isotope": "79Br", "quadrupole_coupling_size_MHz": 42.8, "highest_NQR_line_MHz": 23.4}, "Br2": {"Vzz_1e21_V_per_m2": 20.2, "asymmetry": 0.21, "Vzz_axis": "along a (towards a neighbouring Pa)", "isotope": "79Br", "quadrupole_coupling_size_MHz": 151, "highest_NQR_line_MHz": 76.0}, "Br3": {"Vzz_1e21_V_per_m2": 6.59, "asymmetry": 0.65, "Vzz_axis": "towards a neighbouring Pa", "isotope": "79Br", "quadrupole_coupling_size_MHz": 49.2, "highest_NQR_line_MHz": 26.3}, "F": {"Vzz_1e21_V_per_m2": 6.22, "asymmetry": 0.46}}}, "ground_state": {"method": "r²SCAN+rVV10", "program": "dft", "energy_above_hull_meV_per_atom": 101, "magnetic_order": "antiferromagnetic"}, "notes_on_the_results": {"notes": ["In 10²¹ V/m², Vzz comes out as +44.6 (asymmetry 0.07) at Pa. That isn't given as a value, since the f shell may be partly filled, and this calculation can't be relied on for which of its orbitals are filled.", "By Löwdin's projections, Br1's p orbital along the axis of Vzz holds 1.78 electrons, and the two across it 1.71 each on average; Br2's p orbital along the axis of Vzz holds 1.62 electrons, and the two across it 1.81 each on average; Br3's p orbital along the axis of Vzz holds 1.66 electrons, and the two across it 1.77 each on average. These counts move charge from anions to cations, so they compare only between sites with like neighbours, and to about 0.03 electron. In our tests an imbalance of under 0.2 electron followed the gradient poorly.", "At F, a coarser mesh of k-points may change the gradient by up to a quarter, or by 0.04 × 10²¹ V/m² where it is small.", "The remaining notes are on the crystal's structure and ground state.", "The ground state's moments on protactinium are the spins alone, without the orbital moments that spin–orbit coupling brings. The real moments on protactinium, and their order, may be quite different, or they may vanish.", "The ground state's Fermi level lies less than 0.1 eV above a gap of about 1.8 eV, with 2 electrons between them for every 22 atoms, and less than 0.1 eV below a gap of about 0.7 eV, with 2 holes between them for every 22 atoms. r²SCAN puts the filled 5f levels of protactinium too high and the empty ones too low, which can close a gap. Such salts are usually insulators, so the real crystal may well have a gap."]}, "run_times": {"this_property": ["r²SCAN+rVV10 single point with electric field gradients, 2 runs (22 atoms, spin-polarised): 1.9 min (128 k-points) and 4.8 min (294 k-points) on 16 vCPUs (Intel Xeon).", "r²SCAN+rVV10 single point (22 atoms, 128 k-points, spin-polarised): 2.3 min on 16 vCPUs (Intel Xeon).", "Together these used 2.4 vCPU-hours."]}}